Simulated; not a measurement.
{"formula": "LaSi2", "space_group": "I4_1/amd", "property": "the band gap in LAK, TASK, mTASK or HLE17, semilocal stand-ins for a hybrid", "method": {"name": "a meta-GGA made for gaps, starting from the crystal as relaxed in r²SCAN", "program": "VASP 6.6.1", "settings": {"functional": "HLE17"}, "run_in": "HLE17", "in_general": "Each meta-GGA is self-consistent on the ground state's structure and magnetic order, without spin–orbit coupling. In our tests against measured gaps, mean errors for s–p semiconductors and wide-gap insulators were: TASK +0.1 and −0.5 eV, mTASK +0.4 and +0.5, LAK −0.2 and −2.4, HLE17 −0.3 and −1.7, and r²SCAN −0.6 and −2.5. All were low for oxides with empty d shells, and TASK averaged −0.7 in oxides and fluorides. VASP gives the levels, and our own scripts find the band edges. Any check in GPAW calls Libxc through a wrapper of our own for LAK and HLE17, and makes some of its PAW files afresh.", "caveats": ["HLE17's authors scaled its exchange and correlation empirically, partly to match semiconductors' measured band gaps, and this crystal may have been among those used."]}, "structure": {"origin_choice": 2, "cell": {"a": 4.381, "c": 13.667}, "sites": [["La", "4a", 0, 0.75, 0.125], ["Si", "8e", 0, 0.25, 0.2897]], "relaxed_in": "r²SCAN", "starting_structure": "a calculated one from the Materials Project"}, "values": {"band_gap_in_HLE17_in_eV": 0, "excess_of_the_least_direct_gap_over_the_band_gap_in_HLE17_in_eV": null}, "notes_on_the_results": {"notes": ["Band gap in HLE17, by VASP, on the structure that r²SCAN gave: none, so it is a metal.", "Band gap in r²SCAN itself, by our DFT code in the ground state: none, so it is a metal."]}, "run_times": {"this_calculation": ["VASP, HLE17 ground state and band-edge search (6 atoms, 200 k-points): 3.2 min on 16 vCPUs (Intel Xeon)."]}}